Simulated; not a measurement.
{"formula": "PbGaO(BO3)", "space_group": "Pnma", "property": "Seebeck coefficient against doping and temperature", "of": {"carriers": "electrons"}, "method": {"name": "Boltzmann equation at a constant relaxation time, on r²SCAN's bands with spin–orbit coupling", "program": "The DFT code and BoltzTraP2 26.3.1", "known_error": "In our only tests with gaps over 1 eV in r²SCAN, on three oxides and TiCoSb, whose gaps reach 2.2 eV, it fell short of all 14 measured coefficients, typically by a third. Our checks add no k-points between the lines that a note describes, so a value can occasionally be off by several times what they show, above all where many bands cross near an edge, as in a supercell."}, "notes": ["Each mass is that of one parabolic band with as many electrons and the same conductivity or Seebeck coefficient.", "The values without an axis are for grains of all orientations side by side.", "While one sign of carrier conducts, the coefficient depends on how the relaxation time changes with energy, and not on its length. The second set of values has scattering in proportion to the density of states, which in doped crystals missed measurements by more, nearly always falling short, and sometimes had the wrong sign.", "The highest power factor is sought among the dopings of 10¹⁷ to 10²¹ per cm³ that give the coefficient the carriers' own sign, and leave the Fermi level within 0.5 eV of the gap.", "Doping only moves the Fermi level in the static crystal's bands, which is crude at 10²¹ per cm³. Phonon drag and polarons are left out, and whether the crystal can be so doped or so heated isn't calculated.", "The remaining notes are on the crystal's structure and ground state.", "The gap in r²SCAN is typically 20 to 30% too narrow, by our tests.", "With spin–orbit coupling a gap in r²SCAN is usually too narrow, so it needn't be nearer the real one than the gap without."], "structure": {"cell": {"a": 7.093, "b": 5.902, "c": 8.223}, "sites": [["Pb", "4c", 0.0692, 0.25, 0.3599], ["Ga", "4a", 0, 0, 0], ["B", "4c", 0.2761, 0.25, 0.7634], ["O", "4c", 0.1748, 0.25, 0.9063], ["O", "4c", 0.4004, 0.25, 0.3845], ["O", "8d", 0.1716, 0.5474, 0.1924]], "relaxed_in": "r²SCAN", "starting_structure": "a measured one from the Crystallography Open Database"}, "values": {"net_doping_per_cm3": [1e+18, 1e+19, 1e+20, 1e+21], "seebeck_coefficient_microvolt_per_K": {"300 K": [-630, -432, -238, -72], "600 K": [-705, -507, -310, -122], "900 K": [-744, -546, -348, -154]}, "seebeck_coefficient_with_scattering_by_density_of_states_microvolt_per_K": {"300 K": [-584, -387, -198, -54], "600 K": [-673, -475, -279, -104], "900 K": [-720, -522, -325, -139]}, "seebeck_coefficient_by_axis_microvolt_per_K": {"a": {"300 K": [-641, -443, -249, -78], "600 K": [-712, -514, -316, -123], "900 K": [-745, -546, -348, -150]}, "b": {"300 K": [-636, -438, -245, -74], "600 K": [-708, -510, -312, -121], "900 K": [-742, -544, -345, -149]}, "c": {"300 K": [-598, -400, -205, -49], "600 K": [-683, -485, -289, -126], "900 K": [-752, -554, -358, -186]}}, "conductivity_over_relaxation_time_1e18_per_ohm_m_s": {"300 K": [0.026, 0.26, 2.5, 21], "600 K": [0.022, 0.22, 2.1, 19], "900 K": [0.019, 0.19, 1.9, 17]}, "conductivity_over_relaxation_time_by_axis_1e18_per_ohm_m_s": {"a": {"300 K": [0.012, 0.12, 1.2, 11], "600 K": [0.011, 0.11, 1.1, 9.9], "900 K": [0.0097, 0.097, 0.96, 8.8]}, "b": {"300 K": [0.051, 0.51, 5.0, 44], "600 K": [0.044, 0.44, 4.4, 39], "900 K": [0.039, 0.39, 3.8, 35]}, "c": {"300 K": [0.015, 0.14, 1.3, 7.0], "600 K": [0.0095, 0.095, 0.91, 6.7], "900 K": [0.008, 0.079, 0.78, 6.9]}}, "fermi_level_above_the_conduction_band_bottom_eV": {"300 K": [-0.13, -0.07, 0.0, 0.11], "600 K": [-0.31, -0.19, -0.07, 0.09], "900 K": [-0.51, -0.33, -0.15, 0.06]}, "conductivity_mass_in_electron_masses": {"300 K": [1.1, 1.1, 1.1, 1.4], "600 K": [1.3, 1.3, 1.3, 1.5], "900 K": [1.5, 1.5, 1.5, 1.7]}, "seebeck_mass_in_electron_masses": {"300 K": [2.9, 2.9, 2.9, 2.5], "600 K": [2.6, 2.6, 2.6, 2.3], "900 K": [2.3, 2.3, 2.3, 2.1]}, "highest_power_factor_over_relaxation_time_1e10_W_per_m_K2_s": {"300 K": 17, "600 K": 31, "900 K": 41}, "doping_at_that_power_factor_per_cm3": {"300 K": 3e+20, "600 K": 5e+20, "900 K": 7e+20}, "seebeck_coefficient_at_that_power_factor_microvolt_per_K": {"300 K": -160, "600 K": -173, "900 K": -179}, "gap_of_these_bands_eV": 3.51}, "ground_state": {"method": "r²SCAN", "program": "dft", "energy_above_hull_meV_per_atom": 0, "magnetic_order": "none"}, "notes_on_the_results": {"notes": ["The bands have a gap of 3.51 eV, against a gap of 3.72 eV without spin–orbit coupling.", "Within 0.3 eV of their bottom, the conduction bands have minima at a point near k = (0, 0.25, 0.27) (4 valleys). Here k is in the reciprocal axes of the conventional cell. Valleys with a barrier of under 15 meV between them count as one. Where two bands cross, the interpolation can make the crossing look like a valley.", "The sums count the calculated bands' states within 1.2 eV of the band edges, with BoltzTraP2's limit on the Fermi function's argument (fd._FD_XMAX) set to 60. For the second set, our script finds the mean squared velocity at each energy in bins of 0.005 meV, on up to eight randomly shifted k-meshes.", "BoltzTraP2 interpolated the bands from 563 k-points that symmetry leaves distinct, and misses further points near the edges by about 1 meV. The crystal's lattice planes lie up to 8.2 Å apart, so each k-point near a band edge was put on a line of 12 across the zone, at right angles to those planes. As a check, the sums were repeated with lines of half as many, and with a Fourier series that is smoother from one line to the next, each time with other random shifts. That changes the given tables of Seebeck coefficients and conductivities by 1% or less, with a coefficient's size taken as at least 86 μV/K and at most 500."]}, "run_times": {"this_property": ["r²SCAN+SOC single point with band energies, 3 runs (28 atoms, 36 k-points): from 31 s (bands at 30 k-points) to 5.1 min (bands at 166 k-points) on 16 vCPUs (Intel Xeon), summing to 7.3 min.", "r²SCAN+SOC single point with band energies, 2 runs (28 atoms, 36 k-points, bands at 129 k-points): 2.9 to 3.8 min each on 16 vCPUs (Intel Xeon).", "BoltzTraP2, band interpolation and Boltzmann transport, 3 runs (28 atoms, 16 bands): from 13 s (563 irreducible k-points) to 16 s (395 irreducible k-points) on 4 vCPUs (AMD EPYC), summing to 42 s.", "BoltzTraP2, band interpolation and search for valleys (28 atoms, 16 bands, 311 irreducible k-points): 3 s on 4 vCPUs (AMD EPYC).", "Together these used 3.8 vCPU-hours."]}}